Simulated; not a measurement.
{"material": "amorphous SiO₂/largely crystalline HfO₂ with an oxide layer of B, at 10.9×10¹⁴ cations/cm²", "family": "thinner and thicker dipole layers between amorphous silica and largely crystalline hafnia", "design": {"dopant": "B", "codopant": null, "share": 50, "cations": 12}, "added_cations_1e14_per_cm2": {"B": 10.88}, "method": "Learned potentials made this structure. NEP89 quenched the two films, and PET-MAD relaxed them, and then, with every mass set to 25 u, melted the middle of the stack at 5000 K, held it at 3200 K for 4.5 ps, cooled it to 1400 K in 9 ps and then to 100 K, and relaxed it. r²SCAN at 500 eV (PAW, Γ point, dipole correction) then relaxed it for up to 12 steps, towards 0.12 eV/Å. Atoms tagged 0 stayed where the potentials put them, and those tagged 2 moved as one body. The undoped stacks' and crystalline oxides' values were calculated beforehand in the DFT code, with the same PAW files. A threshold shift is the vacuum step of a blank, which is the same stack with a layer of HfO₂, less this stack's. The blank's layer has as many cations as this one. What HSE06 adds to the blank is taken from a blank with eight. No cell was tested for whether bonds still join the silica to the hafnia.", "check_against_measurements": "At this dose the method failed its check. With La, Al and Y, mean shifts from the blank were 0.37 V off, where predicting no shift gives 0.29, though the three came out in the measured order. From the stack with no layer, which wasn't the check's zero, they were 0.20 V off. The measured values were interpolated or scaled from other doses, and the other elements and quantities are unchecked at this one. No measured shift was compared for B.", "limits": "There is no silicon channel, gate metal or fixed charge, and the layer was put at the interface by hand. The potentials have no explicit long-range electrostatics. PET-MAD's energies favour large dipoles more than r²SCAN's do, so it probably exaggerates differences between layers. The slab's free faces can set its gap. The melt's height is fixed by an assumed volume for each oxide, which the added thickness mostly repeats.", "note": "This is one small glass. Its step scatters from glass to glass by 0.6 to 1.2 V, depending on the layer, so only the mean of many is a prediction. A state's shares are as the DFT code divides it among the atoms, and another division would give other shares.", "zero_of_the_shifts": "The blank only adds HfO₂ to HfO₂, which should shift nothing, yet its vacuum step lies 0.41 ± 0.05 V from that of the stack with no layer, for an unknown cause. So the zero of these shifts is unsure by about that much, and those from the blank were mostly more negative than the measured ones. This layer's mean shift is negative from the blank and positive from the stack with no layer, so the calculation doesn't show which way it moves a threshold.", "threshold_shift_of_all_cells_V": {"mean": -0.184, "standard_error": 0.105, "cells": 127, "mean_from_the_stack_with_no_layer": 0.22}, "r2SCAN": {"vacuum_step_hafnia_less_silica_eV": -1.313, "slab_gap_eV": 4.443, "highest_filled_state_shares": {"O": 0.95, "Si": 0.0, "Hf": 0.04, "B": 0.0}, "lowest_empty_state_shares": {"O": 0.4, "Si": 0.0, "Hf": 0.6, "B": 0.0}, "threshold_shift_V": -0.236, "largest_force_left_eV_per_angstrom": 0.078, "dopants": {"B": {"effective_coordination_number": 2.89, "oxygen_bond_angstrom": 1.359, "share_of_its_oxygens_on_Si": 0.37, "share_of_its_oxygens_on_Hf": 0.47}}, "Si_O_Si_bridges": 42, "oxygens_on_one_Si": 12, "O_O_bonds": 0}, "structure_from_the_learned_potentials": {"cell_angstrom": [10.5, 10.5, 30.0], "elements": "O Si O Si O O O Si O O Si Si O O Si Si O Si O Si O O O O O O Si O O Si Si O Si O O O O O O O O O Si O Si Si Si Si O O O O O O O O Si Si O O O O Si Si O O Si O O O O Si O O Hf O Hf O O O O O O O Hf Hf O Hf O O O O O O O O O O O Hf O Hf O O O Hf Hf O Hf O Hf O O O O Hf O O O O O Hf Hf Hf O Hf O Hf O O O O O Hf Hf O Hf Hf Hf O Hf O Hf O O O B O B O O B B B B O O B O O B O B O O O O O O B B O O B", "tags": "100110101110011100010110001110011100100000011001011110001000101100111110121121111111111222122111222222212111222122212121222111112221211222211122111111111111111111111111111111", "positions_angstrom": [[4.577, 10.242, 12.344], [8.084, 5.656, 6.723], [2.458, 1.23, 7.919], [1.891, 2.115, 11.165], [4.089, 6.1, 10.059], [4.621, 7.228, 5.628], [2.405, 3.117, 9.988], [8.967, 0.831, 7.307], [4.187, 6.939, 12.495], [6.226, 8.621, 11.001], [1.995, 5.175, 13.81], [7.81, 8.662, 6.924], [7.625, 8.585, 8.558], [8.457, 6.379, 10.853], [3.173, 6.347, 11.38], [6.781, 9.417, 9.696], [8.011, 5.58, 8.351], [2.859, 3.557, 5.89], [8.404, 7.239, 6.396], [8.196, 5.842, 12.37], [5.014, 1.647, 7.366], [8.904, 6.838, 13.436], [0.499, 2.729, 11.824], [6.356, 9.006, 6.292], [0.539, 3.223, 8.088], [4.599, 8.04, 8.091], [6.934, 1.642, 11.028], [9.54, 4.167, 10.064], [6.601, 5.806, 12.602], [5.016, 5.669, 6.042], [3.93, 6.607, 8.518], [7.493, 0.199, 10.43], [1.25, 7.392, 9.346], [2.469, 5.168, 12.24], [9.648, 1.973, 6.358], [4.716, 5.544, 7.62], [1.408, 0.845, 10.285], [10.43, 6.488, 9.075], [6.643, 5.344, 5.958], [5.637, 10.237, 8.881], [2.336, 6.854, 8.275], [2.965, 3.714, 7.501], [6.07, 1.26, 8.513], [6.251, 4.539, 20.086], [5.521, 6.718, 13.384], [10.417, 3.417, 6.569], [4.815, 8.59, 6.562], [0.115, 9.488, 12.901], [9.85, 0.458, 8.602], [10.274, 9.825, 11.336], [9.397, 9.983, 13.837], [2.147, 3.62, 14.204], [1.926, 7.243, 10.828], [3.967, 4.629, 5.295], [7.546, 1.38, 7.865], [0.984, 8.976, 9.167], [5.97, 9.382, 12.449], [3.644, 0.997, 6.777], [3.87, 9.921, 6.347], [9.304, 4.615, 6.338], [5.662, 1.79, 12.066], [1.226, 3.705, 5.586], [9.11, 5.655, 9.553], [9.521, 3.372, 11.481], [8.76, 9.914, 6.519], [3.258, 1.998, 5.53], [0.291, 10.289, 9.809], [5.959, 8.265, 13.598], [6.163, 2.3, 9.739], [8.953, 4.425, 12.57], [0.457, 7.921, 13.117], [2.073, 2.758, 8.454], [8.486, 0.445, 20.272], [3.175, 9.072, 22.883], [10.176, 7.089, 20.622], [6.05, 2.112, 16.41], [1.423, 7.958, 23.169], [1.031, 5.537, 20.447], [3.46, 4.816, 19.861], [0.586, 0.584, 17.368], [9.954, 8.224, 18.958], [8.349, 7.8, 21.14], [3.126, 7.574, 18.711], [3.154, 0.152, 15.24], [2.934, 6.56, 20.47], [10.389, 3.895, 20.412], [4.971, 7.38, 20.739], [10.174, 0.045, 24.272], [8.422, 4.142, 24.698], [4.921, 4.142, 24.705], [3.094, 2.028, 18.929], [8.425, 1.337, 24.646], [1.425, 9.396, 24.695], [8.933, 5.416, 20.352], [4.427, 10.126, 20.309], [1.437, 2.696, 21.054], [10.172, 9.072, 22.882], [8.422, 9.394, 24.697], [4.922, 6.585, 24.648], [3.174, 5.292, 24.274], [10.17, 1.295, 22.687], [3.175, 0.042, 24.274], [1.42, 6.586, 24.64], [1.382, 5.907, 17.28], [1.419, 1.338, 24.644], [8.397, 7.508, 17.608], [1.342, 2.259, 17.996], [1.293, 0.001, 19.921], [6.673, 0.043, 24.274], [3.176, 3.822, 22.883], [8.421, 2.707, 23.172], [6.832, 7.139, 18.814], [6.669, 3.823, 22.884], [3.175, 1.296, 22.692], [4.924, 9.393, 24.701], [10.124, 10.258, 18.865], [6.668, 6.546, 22.692], [7.123, 7.298, 16.135], [6.67, 9.074, 22.882], [1.467, 7.911, 21.111], [10.173, 6.545, 22.687], [8.422, 7.958, 23.171], [6.672, 5.291, 24.276], [2.763, 7.095, 16.576], [4.849, 2.164, 20.974], [5.07, 8.446, 18.904], [4.851, 7.358, 16.868], [6.988, 6.222, 20.612], [1.426, 4.144, 24.697], [3.174, 6.546, 22.69], [4.926, 1.336, 24.65], [6.288, 1.904, 18.796], [8.424, 6.584, 24.641], [2.878, 0.956, 20.618], [4.773, 3.51, 19.342], [10.174, 3.82, 22.882], [4.923, 7.955, 23.173], [1.425, 2.707, 23.17], [10.174, 5.292, 24.271], [8.892, 9.442, 17.048], [6.27, 0.617, 20.413], [6.573, 9.695, 19.093], [4.922, 2.705, 23.174], [6.672, 1.297, 22.69], [1.977, 8.666, 15.611], [9.525, 5.905, 17.429], [3.732, 10.314, 16.349], [1.439, 10.137, 13.675], [5.83, 6.947, 15.971], [7.588, 10.432, 15.263], [4.214, 3.008, 15.238], [5.012, 3.042, 16.359], [0.232, 5.316, 17.64], [4.458, 1.112, 12.152], [8.071, 10.201, 14.008], [0.279, 4.067, 18.311], [5.436, 6.174, 14.899], [8.151, 10.448, 16.498], [0.445, 5.689, 13.876], [8.333, 2.27, 11.488], [2.85, 3.146, 15.267], [10.006, 1.957, 19.367], [9.004, 1.696, 20.286], [2.804, 6.057, 14.896], [4.272, 9.954, 17.402], [2.144, 2.785, 16.364], [7.922, 1.01, 17.349], [8.602, 2.76, 21.025], [3.203, 1.704, 12.052], [10.281, 6.812, 13.502], [2.096, 9.75, 14.801], [4.815, 3.897, 17.371], [7.222, 10.293, 12.943], [6.738, 1.696, 17.506]]}, "structure_after_r2SCAN": {"cell_angstrom": [10.5, 10.5, 30.0], "elements": "O Si O Si O O O Si O O Si Si O O Si Si O Si O Si O O O O O O Si O O Si Si O Si O O O O O O O O O Si O Si Si Si Si O O O O O O O O Si Si O O O O Si Si O O Si O O O O Si O O Hf O Hf O O O O O O O Hf Hf O Hf O O O O O O O O O O O Hf O Hf O O O Hf Hf O Hf O Hf O O O O Hf O O O O O Hf Hf Hf O Hf O Hf O O O O O Hf Hf O Hf Hf Hf O Hf O Hf O O O B O B O O B B B B O O B O O B O B O O O O O O B B O O B", "tags": "100110101110011100010110001110011100100000011001011110001000101100111110121121111111111222122111222222212111222122212121222111112221211222211122111111111111111111111111111111", "positions_angstrom": [[4.505, 10.234, 12.276], [8.084, 5.656, 6.723], [2.458, 1.23, 7.919], [1.846, 2.113, 11.174], [4.061, 6.078, 10.054], [4.621, 7.228, 5.628], [2.378, 3.101, 9.992], [8.967, 0.831, 7.307], [4.061, 6.985, 12.472], [6.172, 8.592, 10.962], [1.82, 5.114, 13.722], [7.81, 8.662, 6.924], [7.625, 8.585, 8.558], [8.392, 6.374, 10.837], [3.117, 6.311, 11.357], [6.767, 9.404, 9.688], [8.011, 5.58, 8.351], [2.859, 3.557, 5.89], [8.404, 7.239, 6.396], [8.055, 5.823, 12.336], [5.014, 1.647, 7.366], [8.746, 6.828, 13.405], [0.442, 2.738, 11.803], [6.356, 9.006, 6.292], [0.539, 3.223, 8.088], [4.599, 8.04, 8.091], [6.904, 1.614, 11.029], [9.521, 4.179, 10.066], [6.463, 5.798, 12.581], [5.016, 5.669, 6.042], [3.93, 6.607, 8.518], [7.475, 0.183, 10.417], [1.243, 7.393, 9.335], [2.461, 5.099, 12.213], [9.648, 1.973, 6.358], [4.716, 5.544, 7.62], [1.386, 0.82, 10.318], [10.43, 6.488, 9.075], [6.643, 5.344, 5.958], [5.637, 10.237, 8.881], [2.336, 6.854, 8.275], [2.965, 3.714, 7.501], [6.07, 1.26, 8.513], [5.696, 4.388, 20.069], [5.384, 6.721, 13.357], [10.417, 3.417, 6.569], [4.815, 8.59, 6.562], [-0.04, 9.491, 12.829], [9.85, 0.458, 8.602], [10.143, 9.836, 11.271], [9.278, 9.981, 13.811], [1.806, 3.556, 14.116], [1.873, 7.204, 10.824], [3.967, 4.629, 5.295], [7.546, 1.38, 7.865], [0.984, 8.976, 9.167], [5.878, 9.349, 12.398], [3.644, 0.997, 6.777], [3.87, 9.921, 6.347], [9.304, 4.615, 6.338], [5.622, 1.774, 12.058], [1.226, 3.705, 5.586], [9.1, 5.667, 9.556], [9.457, 3.368, 11.472], [8.76, 9.914, 6.519], [3.258, 1.998, 5.53], [0.269, 10.286, 9.796], [5.86, 8.253, 13.565], [6.15, 2.293, 9.742], [8.79, 4.397, 12.535], [0.282, 7.922, 13.002], [2.073, 2.758, 8.454], [7.972, 0.343, 20.218], [2.613, 8.919, 22.821], [9.629, 6.962, 20.574], [5.594, 1.913, 16.377], [0.86, 7.804, 23.106], [0.497, 5.416, 20.378], [2.928, 4.731, 19.7], [0.05, 0.551, 17.279], [9.401, 8.175, 18.967], [7.791, 7.654, 21.086], [2.616, 7.476, 18.642], [2.98, 0.061, 15.152], [2.395, 6.445, 20.397], [9.852, 3.779, 20.335], [4.422, 7.254, 20.701], [9.611, -0.108, 24.209], [7.86, 3.989, 24.635], [4.359, 3.988, 24.643], [2.571, 1.917, 18.846], [7.862, 1.183, 24.584], [0.863, 9.243, 24.633], [8.386, 5.288, 20.273], [3.912, 10.011, 20.25], [0.893, 2.568, 20.984], [9.61, 8.919, 22.82], [7.859, 9.241, 24.635], [4.36, 6.432, 24.586], [2.612, 5.139, 24.211], [9.608, 1.142, 22.624], [2.613, -0.112, 24.212], [0.858, 6.433, 24.578], [0.822, 5.876, 17.132], [0.857, 1.184, 24.582], [7.892, 7.46, 17.633], [0.847, 2.204, 17.874], [0.776, -0.097, 19.83], [6.111, -0.11, 24.211], [2.613, 3.669, 22.82], [7.859, 2.553, 23.109], [6.294, 6.985, 18.769], [6.107, 3.67, 22.822], [2.612, 1.142, 22.629], [4.361, 9.24, 24.638], [9.6, 10.211, 18.79], [6.105, 6.393, 22.629], [6.642, 7.425, 16.138], [6.108, 8.921, 22.819], [0.917, 7.783, 21.047], [9.61, 6.391, 22.625], [7.859, 7.804, 23.109], [6.109, 5.138, 24.213], [2.301, 7.023, 16.536], [4.29, 2.044, 20.912], [4.583, 8.326, 18.881], [4.373, 7.271, 16.807], [6.446, 6.072, 20.562], [0.863, 3.991, 24.635], [2.612, 6.392, 22.628], [4.364, 1.183, 24.588], [5.78, 1.759, 18.763], [7.862, 6.43, 24.579], [2.35, 0.852, 20.542], [4.241, 3.386, 19.268], [9.612, 3.667, 22.82], [4.361, 7.802, 23.11], [0.862, 2.553, 23.108], [9.612, 5.139, 24.208], [8.471, 9.347, 16.982], [5.746, 0.49, 20.386], [6.105, 9.541, 19.092], [4.36, 2.552, 23.112], [6.109, 1.144, 22.628], [1.68, 8.639, 15.515], [8.978, 5.839, 17.408], [3.482, 10.248, 16.299], [1.299, 10.126, 13.565], [5.401, 6.942, 15.94], [7.421, 10.526, 15.157], [3.818, 2.873, 15.177], [4.599, 2.887, 16.307], [-0.296, 5.258, 17.557], [4.407, 1.111, 12.128], [7.953, 10.219, 13.944], [-0.211, 4.004, 18.219], [5.152, 6.15, 14.841], [7.807, 10.406, 16.44], [0.296, 5.668, 13.651], [8.312, 2.229, 11.474], [2.461, 3.038, 15.188], [9.459, 1.887, 19.292], [8.462, 1.601, 20.22], [2.534, 5.957, 14.897], [3.907, 9.892, 17.402], [1.715, 2.668, 16.256], [7.477, 0.88, 17.372], [8.05, 2.646, 20.971], [3.162, 1.721, 12.062], [10.124, 6.808, 13.38], [1.896, 9.706, 14.708], [4.411, 3.761, 17.305], [7.135, 10.261, 12.861], [6.272, 1.538, 17.496]]}, "run_times": ["melt and quench of 2 cells with the learned potential PET-MAD, 64 runs (174 atoms): 2,327 to 4,877 s each on 4 vCPUs (AMD EPYC, Intel Xeon).", "r²SCAN relaxation, 128 runs (174 atoms): 106 to 581 s each on 16 vCPUs (AMD EPYC, Intel Xeon).", "HSE06 single point, 4 runs (174 atoms): 406 to 969 s each on 16 vCPUs (AMD EPYC, Intel Xeon)."]}